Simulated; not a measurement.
{"formula": "Rb2Lu2(Te4O10)(TeO3)2", "space_group": "P-1", "property": "relaxed structure and formation energy", "method": {"name": "r²SCAN", "program": "our DFT code", "known_error": "On oxides and halides in our tests, it missed measured formation enthalpies by 0.07 eV per atom and volumes by 1% on average. Its competing phases and elements may have used any of our builds. Put on one zero, their energies agreed within 0.13 meV per atom in nine of ten, but about one magnetic run in fifty ended in another state."}, "notes": ["A learned potential took the relaxation's first steps, and DFT finished it. No distortion of lower symmetry was looked for, except any that an order of spins or orbitals brings, so the crystal may be unstable against one.", "The values with spin–orbit coupling rest on a further run, with no atom moved. All the others leave it out. In our tests on six compounds, our DFT code and VASP differed by 0.01 eV per atom on average in the coupling's effect on the formation energy.", "The hull is built from a list of measured and predicted phases of these elements, in the same method. Most of those were relaxed by a learned potential and then loosely by DFT, which in a few left the potential's cell as it was.", "A label such as Lu1 counts that element's sites, in the structure's order.", "The formation energy is relative to bcc Rb, hcp Lu (ferromagnetic in r²SCAN, unlike the real metal; the moments lower that metal by about 25 meV per Lu atom), trigonal Te and O₂ molecules.", "Our list of phases has no other structure of this formula, so none was compared.", "The gap in r²SCAN is typically 20 to 30% too narrow, by our tests."], "structure": {"cell": {"a": 5.935, "b": 7.674, "c": 11.412, "alpha": 79.2, "beta": 89.28, "gamma": 70.49}, "sites": [["Rb", "2i", 0.141, 0.6286, 0.3303], ["Lu", "1a", 0, 0, 0], ["Lu", "1f", 0.5, 0, 0.5], ["Te", "2i", 0.0721, 0.8149, 0.6518], ["Te", "2i", 0.2206, 0.5041, 0.9207], ["Te", "2i", 0.4855, 0.0223, 0.1658], ["O", "2i", 0.1052, 0.4744, 0.1018], ["O", "2i", 0.1697, 0.2358, 0.4229], ["O", "2i", 0.1763, 0.7568, 0.9187], ["O", "2i", 0.2324, 0.5622, 0.7348], ["O", "2i", 0.2489, 0.13, 0.9028], ["O", "2i", 0.2742, 0.8144, 0.5256], ["O", "2i", 0.2744, 0.892, 0.153], ["O", "2i", 0.4037, 0.0714, 0.6749]], "relaxed_in": "r²SCAN", "before_relaxation": {"source": "a guess, made by putting other elements into another crystal's structure, and relaxing or resizing it with learned potentials", "space_group": "P-1", "cell": {"a": 5.94, "b": 7.682, "c": 11.384, "alpha": 79.4, "beta": 89.15, "gamma": 70.28}, "sites": [["Rb", "2i", 0.1366, 0.6309, 0.3297], ["Lu", "1a", 0, 0, 0], ["Lu", "1f", 0.5, 0, 0.5], ["Te", "2i", 0.0689, 0.8157, 0.6485], ["Te", "2i", 0.2196, 0.5047, 0.9183], ["Te", "2i", 0.4792, 0.0274, 0.1624], ["O", "2i", 0.106, 0.4791, 0.1013], ["O", "2i", 0.1694, 0.2391, 0.4276], ["O", "2i", 0.1711, 0.7597, 0.9149], ["O", "2i", 0.2318, 0.5614, 0.7315], ["O", "2i", 0.2508, 0.1268, 0.9049], ["O", "2i", 0.2724, 0.817, 0.5213], ["O", "2i", 0.2766, 0.8883, 0.1521], ["O", "2i", 0.4072, 0.0605, 0.6773]]}}, "values": {"formation_energy_eV_per_atom": -1.795, "energy_above_hull_meV_per_atom": 0, "cohesive_energy_eV_per_atom": 4.46, "band_gap_eV": 3.65, "gap_is_direct": false, "least_direct_gap_eV": 3.67, "density_g_per_cm3": 5.33, "volume_Å3_per_atom": 18.48, "magnetic_order": "none", "formation_energy_with_spin_orbit_eV_per_atom": -1.782, "band_gap_with_spin_orbit_eV": 3.59, "least_direct_gap_with_spin_orbit_eV": 3.61, "dimensions_of_bonding": 3, "is_polar": false, "nearest_neighbours_Å": {"Te–O": 1.86, "Lu–O": 2.18, "Rb–O": 2.88}, "neighbours": {"Rb": "9 O at 2.88 to 3.64 Å [2 more O at 4.06 to 4.09 Å]", "Lu1 and Lu2": "6 O at 2.18 to 2.24 Å [LuO₆ octahedron, angles 86 to 94°]", "Te1 and Te3": "3 O at 1.86 to 1.91 Å [TeO₃ trigonal pyramid]", "Te2": "4 O at 1.86 to 2.16 Å", "O1": "2 Te at 1.90 and 2.16 Å (103° apart) and 1 Rb at 3.10 Å", "O2": "1 Te at 1.86 Å, 1 Lu at 2.23 Å and 2 Rb at 2.95 and 3.48 Å", "O3": "1 Te at 1.86 Å and 1 Lu at 2.18 Å", "O4": "2 Te at 1.91 and 2.09 Å (118° apart) and 2 Rb at 3.20 and 3.64 Å", "O5, O6 and O8": "1 Te at 1.86 to 1.88 Å, 1 Lu at 2.19 to 2.24 Å and 1 Rb at 3.10 to 3.36 Å", "O7": "1 Te at 1.87 Å, 1 Lu at 2.24 Å and 1 Rb at 2.88 Å"}, "shortest_distances_of_other_pairs_Å": {"Rb–Te": 3.98}, "lowest_mixture_of_other_formulas": [{"formula": "Lu2Te4O11", "space_group": "C2/c", "share_of_atoms": 0.654, "formation_energy_eV_per_atom": -1.965, "structure_is_from": "the Materials Project"}, {"formula": "Rb2Te2O5", "space_group": "P2_1/c", "share_of_atoms": 0.346, "formation_energy_eV_per_atom": -1.466, "structure_is_by_analogy": true}], "energy_above_that_mixture_meV_per_atom": -3}, "notes_on_the_results": {"notes": ["Through its 6 O, each Lu shares corners with 6 Te. Through its 3 O, Te1 shares corners with 2 Lu and 1 Te (Te–O–Te 118°). Through its 4 O, Te2 shares an edge with 1 Te, and corners with 1 Lu and 1 Te (Te–O–Te 118°). Through its 3 O, Te3 shares corners with 3 Lu. That count leaves out Rb.", "The relaxed crystal is itself among the listed phases, one built by analogy with a form of RbInTe₃O₈.", "No moments survive from a start with parallel spins.", "The band gap is indirect, from the zone-boundary point k = (0, 0.5, 0) to the zone-boundary point k = (0.5, 0.5, 0.5). The least direct gap lies at the zone-boundary point k = (0.5, 0.5, 0.5). Here k is in the reciprocal axes of the conventional cell."]}, "run_times": {"relaxation_and_ground_state": ["The learned potential PET-MAD, first guess at the structure, which DFT may not use (26 atoms): 19 s on 4 vCPUs (Intel Xeon).", "Our DFT code, r²SCAN single point, 2 runs (26 atoms): 18 s (24 k-points, spin-polarised) and 36 s (100 k-points) on 16 vCPUs (Intel Xeon).", "Our DFT code, r²SCAN single point (26 atoms, 18 k-points): 20 s on 4 vCPUs (Intel Xeon).", "Our DFT code, r²SCAN relaxation (26 atoms, 24 k-points, 8 steps): 20 s on 16 vCPUs (Intel Xeon).", "Our DFT code, r²SCAN single point with band energies, 3 runs (26 atoms, 24 k-points): from 15 s (bands at 15 k-points) to 37 s (bands at 88 k-points) on 16 vCPUs (Intel Xeon), summing to 77 s.", "Our DFT code, r²SCAN+SOC single point with band energies (26 atoms, 18 k-points, bands at 12 k-points): 25 s on 16 vCPUs (Intel Xeon).", "Together these used 50 vCPU-minutes."]}}